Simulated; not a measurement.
{"formula": "CaPt2AlSi", "space_group": "I-4m2", "property": "electric field gradients and quadrupole couplings", "method": {"name": "r²SCAN", "program": "dft", "known_error": "These runs use's own PAW data, which differ from the ground state's."}, "notes": ["The gradients are for atoms at rest. Vzz is the tensor's principal value of largest size. A coupling is the size of eQVzz/h, for the isotope's tabulated quadrupole moment Q (Stone, IAEA, INDC(NDS)-0833, 2021).", "Spin–orbit coupling is left out, which can move the gradients at and beside Pt. In our tests it moved some heavy elements' by next to nothing, and Bi's in Bi₂Se₃ by over half.", "We haven't compared a gradient at Pt with measurement, so the known error doesn't cover it."], "caution": "Some of these results are doubtful; see the notes after them.", "structure": {"cell": {"a": 4.106, "c": 10.823}, "sites": [["Ca", "2a", 0, 0, 0], ["Pt", "4e", 0, 0, 0.3741], ["Al", "2c", 0, 0.5, 0.25], ["Si", "2d", 0, 0.5, 0.75]], "relaxed_in": "r²SCAN", "starting_structure": "a calculated one from the Alexandria database"}, "values": {"sites": {"Ca": {"Vzz_1e21_V_per_m2": 2.85, "asymmetry": 0.0, "isotope": "43Ca", "quadrupole_coupling_size_MHz": 2.81, "highest_NQR_line_MHz": 0.602}, "Pt": {"Vzz_1e21_V_per_m2": 11.3, "asymmetry": 0.91, "Vzz_axis": "at right angles to c"}, "Al": {"Vzz_1e21_V_per_m2": -0.48, "asymmetry": 0.0, "isotope": "27Al", "quadrupole_coupling_size_MHz": 1.69, "highest_NQR_line_MHz": 0.506}, "Si": {"Vzz_1e21_V_per_m2": -0.92, "asymmetry": 0.0}}}, "ground_state": {"method": "r²SCAN", "program": "dft", "energy_above_hull_meV_per_atom": 70, "magnetic_order": "none"}, "notes_on_the_results": {"notes": ["By Löwdin's projections in the DFT code, Pt's d orbitals hold 9.04 electrons, and dxy + dx²−y² − (dxz + dyz)/2 − dz² is −0.04, with z along the axis of Vzz. These counts move charge from anions to cations, so they compare only between sites with like neighbours, and to about 0.03 electron. A positive imbalance makes Vzz more positive, but uneven p orbitals, which aren't counted, often outweigh it.", "The gradient at Pt is what is left of large parts that cancel.", "At Ca, Al and Si, a coarser mesh of k-points may change the gradient by up to a quarter, or by 0.04 × 10²¹ V/m² where it is small.", "Where the asymmetry is near 1, Vzz's sign and axis say little.", "The remaining notes are on the crystal's structure and ground state.", "Another structure of this formula, one from OQMD in space group P4/nmm, lies 69 meV per atom below the crystal."]}, "run_times": {"this_property": ["r²SCAN single point with electric field gradients (5 atoms, 4,608 k-points): 66 s on 4 vCPUs (Intel Xeon).", "r²SCAN single point with electric field gradients on a coarser k-mesh as a check (5 atoms, 2,048 k-points): 46 s on 4 vCPUs (Intel Xeon).", "r²SCAN single point (5 atoms, 972 k-points): 22 s on 4 vCPUs (Intel Xeon).", "Together these used 8.9 vCPU-minutes."]}}